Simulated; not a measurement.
{"formula": "Y6PdBr10", "space_group": "P-1", "property": "Seebeck coefficient against doping and temperature", "of": {"carriers": "holes"}, "method": {"name": "Boltzmann equation at a constant relaxation time, on r²SCAN's bands with spin–orbit coupling and without rVV10", "program": "The DFT code and BoltzTraP2 26.3.1", "known_error": "In our tests on 18 doped crystals with gaps under 1 eV in r²SCAN, it missed 76 measured coefficients by 24 μV/K in the median, and nine in ten by under 100. Our checks add no k-points between the lines that a note describes, so a value can occasionally be off by several times what they show, above all where many bands cross near an edge, as in a supercell."}, "notes": ["The undoped values hang on the gap, and the coefficient above all on the assumption that electrons and holes have the same relaxation time. At 300 K they hold only for a perfect crystal, since a real one's defects can outnumber so few carriers.", "Each mass is that of one parabolic band with as many holes and the same conductivity or Seebeck coefficient. Those are of the holes alone, and count the undoped crystal's own among them.", "The values without an axis are for grains of all orientations side by side. In so low a symmetry the axes are the conductivity's principal ones, which are found anew at each doping and temperature.", "While one sign of carrier conducts, the coefficient depends on how the relaxation time changes with energy, and not on its length. The second set of values has scattering in proportion to the density of states, which in doped crystals missed measurements by more, nearly always falling short, and sometimes had the wrong sign.", "The highest power factor is sought among the dopings of 10¹⁷ to 10²¹ per cm³ that give the coefficient the carriers' own sign, and leave the Fermi level within 0.5 eV of the gap.", "Doping only moves the Fermi level in the static crystal's bands, which is crude at 10²¹ per cm³. Phonon drag and polarons are left out, and whether the crystal can be so doped or so heated isn't calculated."], "caution": "Some of these results are doubtful; see the notes after them.", "structure": {"cell": {"a": 7.213, "b": 9.058, "c": 9.062, "alpha": 108.76, "beta": 97.17, "gamma": 106.13}, "sites": [["Y", "2i", 0.0227, 0.6912, 0.9009], ["Y", "2i", 0.1254, 0.0423, 0.7455], ["Y", "2i", 0.3742, 0.1437, 0.1847], ["Pd", "1a", 0, 0, 0], ["Br", "2i", 0.0898, 0.371, 0.8206], ["Br", "2i", 0.2016, 0.7288, 0.637], ["Br", "2i", 0.2673, 0.084, 0.4645], ["Br", "2i", 0.373, 0.4702, 0.2781], ["Br", "2i", 0.4479, 0.8182, 0.0881]], "relaxed_in": "r²SCAN+rVV10", "starting_structure": "a calculated one from the Materials Project"}, "values": {"net_doping_per_cm3": [1e+18, 1e+19, 1e+20, 1e+21], "seebeck_coefficient_microvolt_per_K": {"300 K": [569, 373, 189, 46], "600 K": [-120, 365, 264, 83], "900 K": [-212, -149, 216, 116]}, "seebeck_coefficient_with_scattering_by_density_of_states_microvolt_per_K": {"300 K": [484, 290, 122, -10], "600 K": [-215, 260, 199, 25], "900 K": [-222, -184, 135, 63]}, "seebeck_coefficient_by_axis_microvolt_per_K": {"best conducting": {"300 K": [569, 372, 184, 39], "600 K": [11, 403, 254, 75], "900 K": [-198, -70, 245, 110]}, "second": {"300 K": [565, 368, 182, 69], "600 K": [-226, 309, 274, 107], "900 K": [-224, -222, 185, 136]}, "third": {"300 K": [580, 388, 238, 24], "600 K": [-210, 316, 291, 67], "900 K": [-220, -181, 170, 100]}}, "conductivity_over_relaxation_time_1e18_per_ohm_m_s": {"300 K": [0.022, 0.21, 2.0, 12], "600 K": [0.086, 0.16, 1.3, 8.7], "900 K": [0.71, 0.65, 0.99, 6.3]}, "conductivity_over_relaxation_time_by_axis_1e18_per_ohm_m_s": {"best conducting": {"300 K": [0.042, 0.41, 3.9, 21], "600 K": [0.11, 0.28, 2.4, 15], "900 K": [0.88, 0.82, 1.7, 10]}, "second": {"300 K": [0.016, 0.16, 1.5, 11], "600 K": [0.092, 0.12, 0.99, 7.6], "900 K": [0.8, 0.72, 0.85, 5.6]}, "third": {"300 K": [0.0066, 0.065, 0.58, 5.2], "600 K": [0.055, 0.072, 0.58, 3.8], "900 K": [0.44, 0.4, 0.48, 2.7]}}, "undoped_seebeck_coefficient_microvolt_per_K": {"300 K": -290, "600 K": -234, "900 K": -218}, "undoped_seebeck_coefficient_with_scattering_by_density_of_states_microvolt_per_K": {"300 K": -506, "600 K": -287, "900 K": -225}, "undoped_seebeck_coefficient_by_axis_microvolt_per_K": {"best conducting": {"300 K": -414, "600 K": -223, "900 K": -211}, "second": {"300 K": -169, "600 K": -231, "900 K": -224}, "third": {"300 K": -241, "600 K": -263, "900 K": -224}}, "undoped_conductivity_over_relaxation_time_1e18_per_ohm_m_s": {"300 K": 0.00037, "600 K": 0.093, "900 K": 0.72}, "undoped_conductivity_over_relaxation_time_by_axis_1e18_per_ohm_m_s": {"best conducting": {"300 K": 0.00047, "600 K": 0.12, "900 K": 0.89}, "second": {"300 K": 0.00038, "600 K": 0.1, "900 K": 0.81}, "third": {"300 K": 0.00025, "600 K": 0.061, "900 K": 0.45}}, "undoped_carriers_of_each_sign_per_cm3": {"300 K": 5800000000000000.0, "600 K": 1.9e+18, "900 K": 2e+19}, "fermi_level_below_the_valence_band_top_eV": {"300 K": [-0.1, -0.04, 0.03, 0.15], "600 K": [-0.23, -0.16, -0.03, 0.12], "900 K": [-0.25, -0.24, -0.12, 0.08]}, "conductivity_mass_in_electron_masses": {"300 K": [1.3, 1.3, 1.4, 2.3], "600 K": [2.0, 2.0, 2.1, 3.2], "900 K": [3.2, 3.2, 3.3, 4.5]}, "seebeck_mass_in_electron_masses": {"300 K": [1.8, 1.8, 1.9, 1.5], "600 K": [1.8, 1.8, 1.8, 1.5], "900 K": [1.7, 1.7, 1.7, 1.5]}, "highest_power_factor_over_relaxation_time_1e10_W_per_m_K2_s": {"300 K": 7.3, "600 K": 11, "900 K": 11}, "doping_at_that_power_factor_per_cm3": {"300 K": 2e+20, "600 K": 3e+20, "900 K": 4e+20}, "seebeck_coefficient_at_that_power_factor_microvolt_per_K": {"300 K": 155, "600 K": 184, "900 K": 178}, "gap_of_these_bands_eV": 0.45}, "ground_state": {"method": "r²SCAN+rVV10", "program": "dft", "energy_above_hull_meV_per_atom": 14, "magnetic_order": "none"}, "notes_on_the_results": {"notes": ["The undoped crystal's own electrons and holes change the coefficient by 10 μV/K or more up to 10¹⁹ per cm³ at 600 K and up to 10²⁰ at 900 K, and the second set's often at heavier doping and lower temperature too. Those values, of which some even have their sign reversed, hang on the gap, and on giving electrons and holes the same relaxation time. r²SCAN usually makes a gap too narrow. HSE06 gives these bands a gap of 0.72 eV.", "The bands have a gap of 0.45 eV, against a gap of 0.45 eV without spin–orbit coupling.", "Within 0.3 eV of their top, the valence bands have maxima at the zone-boundary point k = (0.5, 0, 0) (one valley), at the zone-boundary point k = (0.5, 0, 0) (one valley, 0.23 eV lower) and at the zone-boundary point k = (0, 0, 0.5) (one valley, 0.25 eV lower). Here k is in the reciprocal axes of the conventional cell. Valleys with a barrier of under 15 meV between them count as one. Where two bands cross, the interpolation can make the crossing look like a valley.", "The sums count the calculated bands' states within 1.2 eV of the band edges, with BoltzTraP2's limit on the Fermi function's argument (fd._FD_XMAX) set to 60. For the second set, our script finds the mean squared velocity at each energy in bins of 0.005 meV, on up to eight randomly shifted k-meshes.", "BoltzTraP2 interpolated the bands from 1,124 k-points that symmetry leaves distinct, and misses further points near the edges by about 1 meV. The crystal's lattice planes lie up to 8.3 Å apart, so each k-point near a band edge was put on a line of 16 across the zone, at right angles to those planes. As a check, the sums were repeated with lines of half as many, and with a Fourier series that is smoother from one line to the next, each time with other random shifts. That changes the given tables of Seebeck coefficients and conductivities by 5% or less, with a coefficient's size taken as at least 86 μV/K and at most 500.", "The remaining notes are on the crystal's structure and ground state.", "In r²SCAN+rVV10, a gap as narrow as this crystal's is often half the real one, or less."]}, "run_times": {"this_property": ["r²SCAN single point, 2 runs (17 atoms): 11 s (36 k-points) and 14 s (80 k-points) on 16 vCPUs (AMD EPYC).", "r²SCAN single point with band energies, 3 runs (17 atoms, 48 k-points): from 14 s (bands at 15 k-points) to 25 s (bands at 155 k-points) on 16 vCPUs (AMD EPYC), summing to 56 s.", "r²SCAN+SOC single point with band energies, 4 runs (17 atoms, 36 k-points): from 55 s (bands at 42 k-points) to 2.6 min (bands at 129 k-points) on 16 vCPUs (Intel Xeon), summing to 7.9 min.", "r²SCAN+SOC single point with band energies, 4 runs (17 atoms, 36 k-points): from 3.5 min (bands at 190 k-points) to 11 min (bands at 191 k-points) on 16 vCPUs (Intel Xeon), summing to 24 min.", "BoltzTraP2, band interpolation and Boltzmann transport, 3 runs (17 atoms, 9 bands): from 9 s to 13 s (both of those: 1,124 irreducible k-points) on 4 vCPUs (AMD EPYC), summing to 33 s.", "BoltzTraP2, band interpolation and search for valleys (17 atoms, 9 bands, 367 irreducible k-points): 3 s on 4 vCPUs (Intel Xeon).", "Together these used 9.0 vCPU-hours."]}}